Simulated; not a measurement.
{"formula": "C22H12N4", "space_group": "P-1", "property": "point defect", "of": {"defect": "C vacancy", "site": ["C", "2i", 0.0379, 0.715, 0.5348]}, "method": {"name": "HSE06 supercell at one k-point, with the atoms held where r²SCAN+rVV10 left them after a search in PBEsol, and corrected for its size", "program": "VASP 6.6.1, with our DFT code for the band gap and the permittivities, and pydefect 0.10.1 for the correction"}, "caution": "Some of these results are doubtful; see the notes after them.", "structure": {"cell": {"a": 7.247, "b": 7.76, "c": 8.064, "alpha": 84.72, "beta": 79.99, "gamma": 61.5}, "sites": [["C", "2i", 0.0041, 0.446, 0.4311], ["C", "2i", 0.0379, 0.715, 0.5348], ["C", "2i", 0.0518, 0.5041, 0.2647], ["C", "2i", 0.085, 0.7674, 0.372], ["C", "2i", 0.0907, 0.6618, 0.2362], ["C", "2i", 0.3049, 0.9452, 0.9512], ["C", "2i", 0.386, 0.8386, 0.7994], ["C", "2i", 0.3908, 0.6535, 0.8077], ["C", "2i", 0.4392, 0.1051, 0.6504], ["C", "2i", 0.4461, 0.9171, 0.6507], ["C", "2i", 0.4893, 0.1855, 0.505], ["H", "2i", 0.0312, 0.7954, 0.6406], ["H", "2i", 0.0577, 0.4215, 0.1607], ["H", "2i", 0.1208, 0.8886, 0.3461], ["H", "2i", 0.1281, 0.7045, 0.1084], ["H", "2i", 0.3935, 0.1835, 0.7671], ["H", "2i", 0.4832, 0.3277, 0.5062], ["N", "2i", 0.2327, 0.0353, 0.0741], ["N", "2i", 0.3911, 0.5035, 0.8181]], "relaxed_in": "r²SCAN+rVV10", "starting_structure": "a measured one from the Crystallography Open Database"}, "values": {"stable_charges": null, "transition_levels": null}, "ground_state": {"method": "r²SCAN+rVV10", "program": "our DFT code", "energy_above_hull_meV_per_atom": 319, "magnetic_order": "none"}, "notes_on_the_results": {"notes": ["Charges from +2 to −2 were calculated, in a supercell of 114 atoms whose images lie 10.7 Å apart. There, at one mean-value k-point, away from Γ, VASP relaxed nine defect structures with PBEsol, and then, with r²SCAN+rVV10, the best at each charge that the defect held. A relaxation stops, often at its first step in the second functional, once it is predicted to gain under 4 meV more in the first or 8 meV in the second, and that gain is counted. One that runs out of steps may have up to 50 meV left. The size correction (after Kumagai and Oba) uses a static permittivity of 3.1 to 6.1 by axis. Of three sites it is on the one that is lowest at a charge of 0, by 0.02 and 1.51 eV in PBEsol. Its other charges were started only there, and on another site its levels may differ. Of the eleven sites that C has, only three were calculated.", "VASP then ran HSE06 on two of the defect's structures and on the perfect cell, with the atoms held. Those are the states that were stable in r²SCAN or might become so, and the hybrid hasn't tested any other charge. The valence-band top is the perfect cell's highest level, moved by r²SCAN's step from its k-point to the true top, and the gap of 1.1 eV is HSE06's by our DFT code.", "Its levels in HSE06 aren't settled, since not every run finished soundly.", "Counting from the valence-band top, the study from r²SCAN+rVV10's energies, in the same gap, has no level in the gap.", "These further numbers aren't settled. HSE06 has only a state at a charge of 0, and so no level.", "The remaining notes are on the crystal's structure and ground state.", "In our tests on crystals of molecules, so narrow a gap in r²SCAN+rVV10 was typically 25 to 40% narrower than HSE06's, which may itself be too narrow."], "on_the_method": {"known_error": "This sort of defect wasn't checked systematically, but donors' levels deeper than 0.1 eV were 0.3 eV from measured ones on average, and anion vacancies' 0.5 eV."}}, "run_times": {"this_property": ["Our DFT code, r²SCAN single point, 2 runs (38 atoms): 5 s (36 k-points) and 9 s (120 k-points) on 16 vCPUs (AMD EPYC).", "Our DFT code, r²SCAN single point with band energies, 3 runs (38 atoms): from 12 s (48 k-points, bands at 4 k-points) to 20 s (64 k-points, bands at 204 k-points) on 16 vCPUs, summing to 45 s.", "Our DFT code, HSE06 single point with band energies (38 atoms, 48 k-points, bands at 2 k-points): 3.0 min on 32 vCPUs (Intel Xeon).", "Our DFT code, r²SCAN DFPT Γ-point phonons, permittivity and Born charges with their ground state (38 atoms, 120 k-points, further k-points of its own for the field's response): 5.1 min on 16 vCPUs (Intel Xeon).", "pydefect, finite-size charge corrections, 7 runs: 2 to 3 s each on 4 vCPUs (AMD EPYC), summing to 17 s.", "Its runs, timed or not, include those on the perfect crystal, and the semilocal search for the defect's structures."]}}